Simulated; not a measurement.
{"formula": "Sc9Mg3O2", "space_group": "P-3m1", "property": "relaxed structure and formation energy", "method": {"name": "r²SCAN", "program": "dft", "known_error": "On alloys and other crystals with few anions or none in our tests, it missed measured formation enthalpies by 0.05 eV per atom and volumes by 1.5% on average. Its competing phases and elements may have used one too. Put on one zero, their energies agreed within 0.13 meV per atom in nine of ten, but about one magnetic run in fifty ended in another state."}, "notes": ["A learned potential took the relaxation's first steps, and DFT finished it. No distortion of lower symmetry was looked for, except any that an order of spins or orbitals brings, so the crystal may be unstable against one.", "The hull is built from a list of measured and predicted phases of these elements, in the same method. Most of those were relaxed by a learned potential and then loosely by DFT, which in a few left the potential's cell as it was.", "In our tests the cohesive energies of 22 transition metals missed by 0.4 eV per atom on average, and a compound carries its elements' errors in proportion.", "The states at the Fermi level are averaged over about 0.1 eV.", "A label such as Sc1 counts that element's sites, in the structure's order.", "The formation energy is relative to hcp Sc (ferromagnetic in r²SCAN, unlike the real metal; the moments lower it by about 40 meV per atom), hcp Mg and O₂ molecules.", "Our list of phases has no other structure of this formula, so none was compared."], "caution": "Some of these results are doubtful; see the notes after them.", "structure": {"cell": {"a": 6.397, "c": 7.84}, "sites": [["Sc", "3e", 0.5, 0, 0], ["Sc", "6i", 0.1698, 0.8302, 0.3275], ["Mg", "1a", 0, 0, 0], ["Mg", "2d", "1/3", "2/3", 0.6643], ["O", "2d", "1/3", "2/3", 0.1584]], "relaxed_in": "r²SCAN", "before_relaxation": {"source": "a calculated one from the Alexandria database", "space_group": "P-3m1", "cell": {"a": 6.415, "c": 7.853}, "sites": [["Sc", "3e", 0.5, 0, 0], ["Sc", "6i", 0.1695, 0.8305, 0.3282], ["Mg", "1a", 0, 0, 0], ["Mg", "2d", "1/3", "2/3", 0.6647], ["O", "2d", "1/3", "2/3", 0.1597]]}}, "values": {"formation_energy_eV_per_atom": -0.916, "energy_above_hull_meV_per_atom": 36, "cohesive_energy_eV_per_atom": 4.28, "band_gap_eV": 0.0, "states_at_fermi_level_per_eV_per_atom": 0.83, "unenhanced_sommerfeld_coefficient_mJ_per_K2_per_mol_of_atoms": 1.95, "density_g_per_cm3": 3.04, "volume_Å3_per_atom": 19.85, "magnetic_order": "ferromagnetic", "kind_of_order_is_decided_in_this_method": false, "net_moment_μB_per_formula_unit": 0.58, "dimensions_of_bonding": 3, "is_polar": false, "nearest_neighbours_Å": {"Sc–O": 2.23, "Sc–Mg": 3.18}, "neighbours": {"Sc1": "2 O at 2.23 Å (180° apart), 8 Sc (4 at 3.15 and 4 at 3.20 Å) and 4 Mg (2 at 3.20 and 2 at 3.22 Å)", "Sc2": "1 O at 2.25 Å, 8 Sc at 3.14 to 3.30 Å and 4 Mg (1 at 3.18 and 3 at 3.20 Å)", "Mg1": "12 Sc (6 at 3.18 and 6 at 3.20 Å) [cuboctahedron]", "Mg2": "12 Sc (9 at 3.20 and 3 at 3.22 Å) [cuboctahedron]", "O": "6 Sc (3 at 2.23 and 3 at 2.25 Å) [OSc₆ octahedron]"}, "lowest_mixture_of_other_formulas": [{"formula": "Sc3MgO", "space_group": "Pm-3m", "share_of_atoms": 0.714, "formation_energy_eV_per_atom": -1.324, "structure_is_from": "OQMD"}, {"formula": "Sc4Mg3", "space_group": "I4/mmm", "share_of_atoms": 0.167, "formation_energy_eV_per_atom": -0.036, "structure_is_from": "Alexandria"}, {"formula": "Sc", "share_of_atoms": 0.119}], "energy_above_that_mixture_meV_per_atom": 36}, "notes_on_the_results": {"notes": ["The relaxed crystal is itself among the listed phases, one from Alexandria.", "The magnetic order is undecided, since the lowest states are too close to rank with confidence. DFT often gives a metal weak moments that the real one lacks, so this one's may not be real."]}, "run_times": {"relaxation_and_ground_state": ["The learned potential PET-MAD, first guess at the structure, which DFT may not use (14 atoms): 14 s on 4 vCPUs (AMD EPYC).", "r²SCAN single point, 11 runs: from 12 s to 3.2 min (both of those: 14 atoms, 144 k-points, spin-polarised, light settings) on 4 vCPUs, summing to 11 min.", "r²SCAN relaxation (14 atoms, 144 k-points, spin-polarised, 5 steps): 13 s on 16 vCPUs (AMD EPYC).", "r²SCAN single point with band energies (14 atoms, 448 k-points, bands at 117 k-points, spin-polarised): 91 s on 4 vCPUs (AMD EPYC).", "Together these used 55 vCPU-minutes."]}}